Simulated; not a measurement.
{"formula": "BaFe2(PO4)2", "space_group": "P1", "property": "phonon spectrum", "method": {"name": "harmonic phonons by finite displacements in r²SCAN+U", "program": "The DFT code for the forces and phonopy 4.13 for the dynamical matrices, with our own scripts for the force constants, their interpolation and the sums", "known_error": "In our tests of r²SCAN on magnetic insulators, mostly with a U, the highest optical frequency at Γ, without any longitudinal shift, was typically 1% from the measured one and at worst 35% (17 crystals), and the entropy, which lacks the spins' part, up to 22% too low (4). Those tests had phonopy's usual interpolation, and not this one, which hasn't been tested against measurement. It's least sure for the softest sound waves, which it can make too stiff or too soft, and so for the displacements, above all in layers, chains or molecules."}, "notes": ["The force constants are from frozen waves at 8 distinct wavevectors, on a superlattice that is at least 9 Å across.", "The LO–TO splitting is from Born charges and ε∞ found by perturbation theory with PBEsol+U, on the crystal as relaxed in PBEsol+U, with a U of 3.5 eV on Fe, so the longitudinal modes and the highest frequency are less sure than the rest.", "The optical frequencies at Γ are without the shift of the longitudinal modes.", "On a superlattice under 10 Å across the displacements may be off by 5% or more, since it has few of the long waves on which they rest.", "The sums over the modes are given whether or not the crystal survives to each temperature, and leave out anharmonicity, thermal expansion and the spins' part.", "An instability between the calculated wavevectors could be missed, as could a weak one to a uniform strain.", "The Debye temperature is that of a Debye spectrum with the same mean frequency, and can lie far from the usual one, which rests on the sound waves.", "Wavevectors q are in the reciprocal axes of the conventional cell.", "The remaining notes are on the crystal's structure and ground state.", "In our tests on oxides, the gap in r²SCAN with a U missed measured ones by 0.5 eV on average, and was about as often too wide as too narrow.", "r²SCAN+U can choose the wrong magnetic order, or give one to a crystal that really has none.", "With a U, an order of the d orbitals can distort a crystal far more than it really does."], "caution": "Some of these results are doubtful; see the notes after them.", "structure": {"cell": {"a": 4.882, "b": 4.886, "c": 8.27, "alpha": 73.25, "beta": 73.7, "gamma": 60.16}, "sites": [["Ba", "1a", 0, 0, 0], ["Fe", "1a", 0.1728, 0.1665, 0.4898], ["Fe", "1a", 0.8265, 0.8405, 0.5106], ["P", "1a", 0.4232, 0.4301, 0.7279], ["P", "1a", 0.5822, 0.5793, 0.2728], ["O", "1a", 0.1552, 0.4438, 0.6528], ["O", "1a", 0.2579, 0.853, 0.3394], ["O", "1a", 0.3497, 0.3614, 0.9215], ["O", "1a", 0.4347, 0.7568, 0.6679], ["O", "1a", 0.5769, 0.2495, 0.3419], ["O", "1a", 0.6369, 0.6411, 0.0791], ["O", "1a", 0.7536, 0.1609, 0.665], ["O", "1a", 0.8579, 0.5733, 0.3352]], "relaxed_in": "r²SCAN+U (U = 2.5 eV on Fe)", "starting_structure": "a calculated one from the Materials Project"}, "values": {"has_imaginary_modes": false, "highest_frequency_cm-1": 1170, "optical_frequencies_at_gamma_cm-1": [83, 84, 98, 134, 151, 162, 172, 181, 187, 190, 229, 237, 248, 254, 264, 308, 349, 385, 418, 428, 438, 451, 509, 557, 574, 582, 586, 591, 914, 932, 938, 946, 947, 956, 1089, 1168], "highest_longitudinal_frequency_at_gamma_cm-1": 1169, "frequencies_at_zone_boundary_cm-1": {"q = (0, 0, 1/2)": [54, 58, 61, 62, 70, 107, 119, 140, 152, 170, 175, 207, 222, 225, 236, 240, 256, 269, 343, 349, 385, 411, 422, 444, 454, 538, 557, 577, 583, 585, 589, 919, 938, 942, 946, 947, 956, 1167, 1170], "q = (1/2, 1/2, 1/2)": [67, 72, 93, 101, 113, 139, 149, 151, 186, 186, 200, 212, 230, 235, 242, 243, 250, 271, 278, 283, 324, 418, 447, 454, 462, 506, 547, 585, 591, 596, 603, 923, 929, 959, 962, 970, 1042, 1098, 1115], "q = (1/2, 1/2, 0)": [67, 72, 97, 106, 128, 146, 151, 159, 165, 185, 187, 212, 219, 236, 242, 249, 251, 267, 280, 291, 323, 426, 442, 449, 463, 506, 547, 586, 588, 597, 604, 924, 929, 958, 964, 970, 1039, 1105, 1109], "q = (1/2, 0, 1/2)": [68, 72, 98, 109, 127, 143, 150, 161, 166, 182, 189, 217, 222, 232, 244, 248, 251, 272, 275, 291, 326, 423, 446, 447, 464, 507, 547, 586, 590, 595, 603, 923, 929, 958, 959, 974, 1039, 1105, 1110], "q = (0, 1/2, 1/2)": [68, 72, 99, 105, 124, 136, 146, 160, 168, 184, 191, 214, 222, 227, 240, 248, 254, 264, 279, 298, 328, 432, 442, 452, 457, 506, 548, 585, 590, 597, 598, 917, 930, 954, 964, 977, 1051, 1106, 1109], "q = (1/2, 0, 0)": [68, 72, 94, 105, 115, 137, 149, 150, 184, 187, 199, 219, 226, 231, 239, 243, 253, 270, 281, 286, 325, 418, 446, 450, 465, 506, 547, 588, 592, 594, 601, 923, 930, 958, 959, 971, 1044, 1099, 1114], "q = (0, 1/2, 0)": [69, 73, 95, 104, 109, 131, 140, 150, 184, 191, 201, 220, 222, 232, 237, 243, 251, 259, 281, 297, 328, 432, 438, 450, 463, 506, 548, 585, 592, 596, 598, 916, 931, 954, 965, 972, 1055, 1099, 1114]}, "dispersion_cm-1": {"(ζ, 0, 0)": {"ζ = 0": [0, 0, 0, 83, 91, 99, 134, 151, 163, 174, 182, 189, 193, 237, 242, 254, 264, 303, 312, 350, 385, 418, 428, 440, 452, 509, 557, 577, 585, 591, 598, 919, 936, 942, 946, 953, 1026, 1094, 1168], "ζ = 1/4*": [57, 61, 88, 90, 99, 130, 138, 148, 158, 188, 196, 210, 213, 223, 233, 250, 262, 286, 301, 317, 351, 416, 440, 447, 459, 505, 551, 584, 586, 593, 603, 923, 936, 946, 953, 963, 1034, 1096, 1143], "ζ = 1/2": [68, 72, 94, 105, 115, 137, 149, 150, 184, 187, 199, 219, 226, 231, 239, 243, 253, 270, 281, 286, 325, 418, 446, 450, 465, 506, 547, 588, 592, 594, 601, 923, 930, 958, 959, 971, 1044, 1099, 1114]}, "(0, ζ, 0)": {"ζ = 0": [0, 0, 0, 83, 92, 100, 136, 151, 162, 172, 181, 187, 195, 229, 237, 254, 264, 304, 321, 350, 385, 418, 428, 439, 455, 509, 557, 581, 585, 591, 595, 914, 932, 946, 946, 948, 1040, 1095, 1168], "ζ = 1/4*": [54, 62, 88, 89, 97, 133, 138, 146, 162, 186, 194, 206, 213, 223, 235, 242, 253, 283, 310, 323, 353, 427, 433, 446, 460, 505, 551, 585, 588, 590, 601, 916, 935, 944, 956, 962, 1046, 1097, 1143], "ζ = 1/2": [69, 73, 95, 104, 109, 131, 140, 150, 184, 191, 201, 220, 222, 232, 237, 243, 251, 259, 281, 297, 328, 432, 438, 450, 463, 506, 548, 585, 592, 596, 598, 916, 931, 954, 965, 972, 1055, 1099, 1114]}, "(0, 0, ζ)": {"ζ = 0": [0, 0, 0, 83, 84, 132, 138, 151, 162, 172, 181, 187, 190, 229, 237, 248, 254, 264, 342, 349, 385, 419, 428, 439, 451, 534, 557, 574, 582, 586, 591, 919, 938, 941, 946, 947, 956, 1162, 1168], "ζ = 1/4*": [30, 32, 42, 77, 78, 124, 127, 148, 152, 171, 176, 199, 208, 228, 233, 249, 253, 266, 342, 349, 385, 414, 425, 442, 453, 536, 557, 576, 583, 585, 590, 919, 938, 942, 946, 947, 956, 1164, 1169], "ζ = 1/2": [54, 58, 61, 62, 70, 107, 119, 140, 152, 170, 175, 207, 222, 225, 236, 240, 256, 269, 343, 349, 385, 411, 422, 444, 454, 538, 557, 577, 583, 585, 589, 919, 938, 942, 946, 947, 956, 1167, 1170]}}, "density_of_states": {"bin_width_cm-1": 100, "percent_of_modes": [10, 18, 22, 5, 10, 13, 2, 0, 0, 13, 3, 4]}, "mean_frequency_cm-1": 441, "mean_frequency_by_element_cm-1": {"Ba": 84, "Fe": 199, "P": 636, "O": 497}, "debye_temperature_of_the_mean_frequency_K": 846, "widest_gap_cm-1": 300, "branch_groups": [{"branches": 21, "range_cm-1": [0, 385], "kinetic_energy_percent": {"O": 48, "Fe": 28, "Ba": 14}}, {"branches": 4, "range_cm-1": [411, 466], "kinetic_energy_percent": {"O": 96}}, {"branches": 1, "range_cm-1": [503, 538], "kinetic_energy_percent": {"O": 76, "P": 23}}, {"branches": 1, "range_cm-1": [546, 557], "kinetic_energy_percent": {"O": 82, "P": 18}}, {"branches": 4, "range_cm-1": [574, 614], "kinetic_energy_percent": {"O": 75, "P": 24}}, {"branches": 6, "range_cm-1": [914, 1056], "kinetic_energy_percent": {"O": 71, "P": 29}}, {"branches": 2, "range_cm-1": [1089, 1170], "kinetic_energy_percent": {"O": 58, "P": 42}}], "zero_point_energy_meV_per_atom": 82.0, "vibrational_free_energy_meV_per_atom": {"50 K": 82, "100 K": 80, "200 K": 71, "298 K": 55, "600 K": -27, "1000 K": -189}, "vibrational_entropy_J_per_K_mol_atoms": {"50 K": 1.4, "100 K": 5.1, "200 K": 12.6, "298 K": 18.8, "600 K": 32.7, "1000 K": 44.4}, "isochoric_heat_capacity_J_per_K_mol_atoms": {"50 K": 3.1, "100 K": 7.8, "200 K": 13.8, "298 K": 17.3, "600 K": 22.0, "1000 K": 23.8}, "isochoric_specific_heat_at_298_K_J_per_g_K": 0.512, "mean_on_site_force_constant_N_per_m": {"Ba": 68, "Fe": 158, "P": 983, "O": 320}, "rms_displacement_along_one_axis_at_298_K_Å": {"Ba": 0.098, "Fe": 0.082, "P": 0.07, "O": 0.09}, "rms_displacement_along_one_axis_at_0_K_Å": {"Ba": 0.04, "Fe": 0.043, "P": 0.04, "O": 0.057}, "rms_displacement_by_axis_at_298_K_Å": {"Ba": {"a": 0.094, "b": 0.095, "c": 0.103}, "Fe": {"a": 0.08, "b": 0.075, "c": 0.089}, "P": {"a": 0.065, "b": 0.065, "c": 0.076}, "O": {"a": 0.086, "b": 0.085, "c": 0.097}}}, "ground_state": {"method": "r²SCAN+U", "program": "dft", "energy_above_hull_meV_per_atom": 0, "magnetic_order": "antiferromagnetic"}, "notes_on_the_results": {"notes": ["For the interpolation, each force constant, apart from the dipoles' part, which is summed by Ewald's method, is shared among its pair's periodic images, with weights that fall as the seventh power of their distance, and the shares are then adjusted to meet Born and Huang's conditions of rotational invariance and zero stress. That leaves the modes at the superlattice's own wavevectors as they were calculated.", "The zone's boundary is listed only where a wave doubles the cell. The softest mode there has 73% of its kinetic energy on Ba and 15% on O, and moves the atoms mostly along b. Ba moves furthest.", "The forces are those of its calculated antiferromagnetic order at 0 K.", "Its d or f orbitals are ordered, and how its modes split depends on which of their states the search found.", "The dispersion's lines are in the reciprocal axes of the conventional cell, and run from Γ up to the wave that doubles the primitive cell. A point with * is interpolated, which is least sure for the lowest branches, and can make a real mode imaginary, or an imaginary one real. At ζ = 0 the longitudinal modes have their shift for that direction. On a superlattice under 10 Å across, a low mode with * can be off by half or more, as one was in our test of HfVGe.", "The remaining notes are on the crystal's structure and ground state.", "The crystal's relaxation began in space group P-1 with 13 atoms in the primitive cell, and didn't keep that symmetry."]}, "run_times": {"this_property": ["r²SCAN+U single point, 352 runs (spin-polarised): from 35 s (26 atoms, 72 k-points) to 4.6 min (52 atoms, 36 k-points) on 16 vCPUs, summing to 9.4 h.", "PBEsol+U single point, 2 runs (26 atoms, 36 k-points, spin-polarised): 13 to 26 s each on 16 vCPUs (AMD EPYC).", "PBEsol+U search for the lowest filling of the orbitals (26 atoms, 12 k-points, spin-polarised, light settings): 44 s on 4 vCPUs (AMD EPYC).", "PBEsol+U relaxation, 2 runs (26 atoms, spin-polarised): 34 s (36 k-points, 8 steps) and 61 s (128 k-points, 2 steps) on 16 vCPUs (AMD EPYC).", "PBEsol+U single point with band energies, 2 runs (26 atoms, 128 k-points, spin-polarised): 47 s (bands at 32 k-points) and 93 s (bands at 136 k-points) on 16 vCPUs (AMD EPYC).", "PBEsol+U DFPT permittivity and Born charges with their ground state (26 atoms, 54 k-points, 96-point k-mesh for the field's response in a reduced basis, spin-polarised): 5.4 min on 16 vCPUs (AMD EPYC).", "phonopy, phonon spectrum and thermal properties from given force constants (13 atoms): 6 s on 4 vCPUs (AMD EPYC).", "phonopy, phonon spectrum and thermal properties from given force constants (13 atoms): 54 s on 1 vCPU (Intel Xeon).", "phonopy, phonon density of states from given force constants (13 atoms): 21 s on 1 vCPU (Intel Xeon).", "phonopy, phonon dispersion from given force constants (13 atoms): 1 s on 1 vCPU (Intel Xeon).", "Together these used 154 vCPU-hours."]}}